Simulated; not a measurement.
{"formula": "LiGdTe2", "space_group": "R-3m", "property": "Bader charges", "method": {"name": "r²SCAN+rVV10, with Bader's analysis of the density", "program": "our DFT code", "known_error": "In our tests on over 100 crystals, our DFT code's and VASP's mean charges of an element differed by 0.01 e in the median, and by about 0.3 e at most, in perchlorates, where our DFT code's match a calculation with all the electrons."}, "notes": ["A Bader charge is not an oxidation state: in a salt it's usually smaller, and in an alloy it also counts how the atoms share the space.", "Our own script averages the atoms' charges, and gives any maximum of the density on a bond between two like atoms of a non-metal or metalloid to those atoms.", "The values leave out spin–orbit coupling.", "The remaining notes are on the crystal's structure and ground state.", "The gap in r²SCAN+rVV10 is typically 20 to 30% too narrow, by our tests.", "With spin–orbit coupling a gap in r²SCAN+rVV10 is usually too narrow, so it needn't be nearer the real one than the gap without.", "r²SCAN+rVV10 can choose the wrong magnetic order, or give one to a crystal that really has none."], "values": {"mean_charges_e": {"Li": 0.91, "Gd": 1.75, "Te": -1.33}, "mean_basin_volumes_Å3": {"Li": 4.3, "Gd": 18.6, "Te": 46.3}}, "structure": {"cell": {"a": 4.359, "c": 21.055}, "sites": [["Li", "3a", 0, 0, 0], ["Gd", "3b", 0, 0, 0.5], ["Te", "6c", 0, 0, 0.2524]], "relaxed_in": "r²SCAN+rVV10", "starting_structure": "a calculated one, made by putting other elements into a structure from the Materials Project or the Crystallography Open Database and relaxing it with the learned potential PET-OMat"}, "ground_state": {"method": "r²SCAN+rVV10", "program": "our DFT code", "energy_above_hull_meV_per_atom": 0, "magnetic_order": "antiferromagnetic"}, "run_times": {"this_property": ["Our DFT code, r²SCAN+rVV10 single point with Bader charges (8 atoms, 196 k-points, spin-polarised): 19 s on 16 vCPUs (AMD EPYC)."]}}